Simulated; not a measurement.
{"formula": "KCuPO4", "space_group": "P2_1", "property": "band gap and magnetic moments under pressure", "method": {"name": "r²SCAN, from cells of slightly less and more volume with the shape and atoms relaxed, at 0 K", "program": "dft", "known_error": "In our tests of r²SCAN on nine mostly stiff crystals without moments, the gap's dE/d ln V was on average 1.0 eV from the measured one and its dE/dP 7 meV per GPa, though a soft crystal's error per GPa can be many times that, and those tests say nothing of a magnet's slopes."}, "notes": ["The remaining notes are on the crystal's structure and ground state.", "A real form can lie above another if it is made at high pressure or temperature. DFT can also misrank two forms, as r²SCAN puts rutile above anatase, and hcp Co above bcc.", "r²SCAN can choose the wrong magnetic order, or give one to a crystal that really has none."], "caution": "The crystal's structure or ground state is in some doubt; see the notes after the results.", "structure": {"cell": {"a": 4.959, "b": 9.649, "c": 8.249, "beta": 93.07}, "sites": [["K", "2a", 0.2199, 0, 0.2678], ["K", "2a", 0.2364, 0.15, 0.7581], ["Cu", "2a", 0.236, 0.7805, 0.9184], ["Cu", "2a", 0.3538, 0.3813, 0.4061], ["P", "2a", 0.2636, 0.6907, 0.5629], ["P", "2a", 0.2492, 0.4629, 0.0439], ["O", "2a", 0.0341, 0.2242, 0.4385], ["O", "2a", 0.0879, 0.3375, 0.9738], ["O", "2a", 0.1464, 0.5915, 0.9509], ["O", "2a", 0.1992, 0.484, 0.2256], ["O", "2a", 0.3092, 0.5336, 0.5584], ["O", "2a", 0.4128, 0.7726, 0.433], ["O", "2a", 0.4454, 0.9431, 0.9792], ["O", "2a", 0.425, 0.7482, 0.7221]], "relaxed_in": "r²SCAN", "starting_structure": "a calculated one from the Open Quantum Materials Database"}, "values": {"gap_slope_with_pressure_meV_per_GPa": 33.3, "gap_slope_with_log_volume_eV": -1.75, "least_direct_gap_slope_with_log_volume_eV": -1.74, "log_moment_slope_with_log_volume": -0.05, "hydrostatic_bulk_modulus_GPa": 52.4}, "ground_state": {"method": "r²SCAN", "program": "dft", "energy_above_hull_meV_per_atom": 13, "band_gap_eV": 1.45, "magnetic_order": "antiferromagnetic"}, "notes_on_the_results": {"notes": ["With 2% less and more volume (steps of 0.02 in ln V), and the shape and atoms relaxed, in the same magnetic order, the pressure changes by +1.10 and −1.00 GPa, which is a bulk modulus of 52.4 GPa. Each 1% of volume changes a by 0.31%, b by 0.18% and c by 0.50%, and the angles too.", "The r²SCAN gap changes by +33 meV when squeezed and by −37 meV when stretched, so dE/d ln V is −1.75 eV and dE/dP is 33.3 meV per GPa.", "The least direct gap changes by +32 meV when squeezed and by −37 meV when stretched, so its dE/d ln V is −1.74 eV and its dE/dP is 33.2 meV per GPa.", "The integral of the spin density's size, which is 0.14 μB per atom, changes by +0.11% when squeezed and by −0.11% when stretched, so d ln m/d ln V is −0.05.", "The remaining notes are on the crystal's structure and ground state.", "The crystal lies 13 meV per atom above another structure of this formula, a measured one (COD 8104472) in space group Pbca.", "Without a U, the gap in r²SCAN of a compound with moments on an open d shell can be several times too narrow."]}, "run_times": {"this_property": ["r²SCAN relaxation in a fixed cell, 9 runs (56 atoms, 48 k-points, spin-polarised): from 1.9 min (2 steps) to 10 min (6 steps) on 16 vCPUs, summing to 49 min.", "r²SCAN single point with band energies, 3 runs (56 atoms, 48 k-points, bands at 51 k-points, spin-polarised): 2.7 to 4.0 min each on 16 vCPUs (Intel Xeon), summing to 10 min.", "Together these used 16 vCPU-hours."]}}